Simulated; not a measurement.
{"material": "amorphous Sr₀.₆Nd₀.₄O₁.₂ on 4H-SiC", "family": "amorphous insulators on GaN and silicon carbide", "design": {"channel": "4H-SiC", "host": "Sr", "guest": "Nd", "share": 0.4, "nitrogen": 0}, "what": "one cell of amorphous Sr₀.₆Nd₀.₄O₁.₂", "formula": "Nd18Sr27O54", "method": "Quenched from the melt with the learned potential PET-MAD, which also gave the vibrations, and relaxed with its cell in r²SCAN (our DFT code). The gap with vibrations is from one snapshot, so its difference from the gap at rest is noisy. A gap is at Γ. It passes over one filled level for every 20 anions, and up to as many empty ones that are spread over fewer than ten atoms. The optical permittivity is from r²SCAN in VASP.", "check_against_measurements": {"summary": "Barriers for holes were compared with 18 photoemission values from three groups, mostly of simple oxides on GaN. A change of insulator within one group's values was 0.63 eV off, against 1.03 eV for predicting no change, but among the metal oxides alone it was hardly better than predicting no change. Barriers for electrons failed the same check (1.6 eV off, no better than no change), and oxynitrides, the interface's own dipole and the other properties are unchecked.", "properties": {"barrier for holes": {"bar": "missed, with an error in a change of 0.63 eV, where 0.5 was allowed and predicting no change gives 1.03", "least_change_taken_as_resolved": "0.65 eV"}}, "failed": {"barrier for electrons": "an error in a change of 1.63 eV, against a bar of 0.50 and 1.60 for predicting no change"}}, "known_limit": "Against 12 measured cases on GaN and SiC, ten of this method's conduction edges were within about 0.8 eV, as often high as low. MgO's was about 3 eV too low, and that of an oxide of Al and Ti 1.5 eV too high. So a change in the barrier for electrons between insulators was no better than predicting none. Where our DFT code holds a lanthanide's 4f shell in the core, it uses pslibrary's PAW files with an added f projector. That projector was set by agreement with VASP, so a repeat in VASP isn't wholly independent.", "caveats": ["The learned potential treated Nd as La. DFT has Nd with its 4f shell in the core, so the edges leave out any 4f levels.", "By our own rule, a cell is partly crystallised if its cations' strongest Bragg peak is over half a perfect crystal's. Glassy ones have 0.15 to 0.4 of it, and some lie between.", "The hybrid's gaps of these glasses can miss those of real films by about 2 eV either way. Silica's is 9.9 eV against a measured 8.9 (Afanas'ev and Stesmans, 2000), and MgO's barriers on GaN are 2.3 eV for holes and 0.1 for electrons, against a measured 1.2 and 2.8 (Supardan and colleagues, 2019)."], "quench_ps": 14.1, "partly_crystallised": false, "density_g_cm3": 4.771, "optical_permittivity_zz": 3.307, "gap_ev": {"r2scan": 2.535, "hse06": 3.432, "dielectric_dependent_pbe0": 4.572, "dielectric_dependent_pbe0_with_vibrations": 4.636}, "cations": {"Nd": {"anions_around": 5.556, "median_bond_angstrom": 2.36}, "Sr": {"anions_around": 5.0, "median_bond_angstrom": 2.491}}, "largest_force_left_ev_angstrom": 0.032, "structure_from_learned_potential": {"lattice_angstrom": [[12.761, 0.0, 0.0], [0.0, 12.761, 0.0], [0.0, 0.0, 12.761]], "sites_fractional": [["Nd", 0.9643, 0.9349, 0.3638], ["Nd", 0.4615, 0.5995, 0.9861], ["Nd", 0.3242, 0.5356, 0.2427], ["Sr", 0.7794, 0.1359, 0.5194], ["Sr", 0.0605, 0.2349, 0.3966], ["O", 0.2276, 0.1694, 0.4812], ["O", 0.0181, 0.7421, 0.3396], ["Nd", 0.181, 0.5809, 0.01], ["O", 0.4307, 0.956, 0.9961], ["O", 0.2355, 0.4236, 0.3644], ["O", 0.698, 0.7583, 0.7751], ["O", 0.429, 0.7265, 0.8437], ["O", 0.4778, 0.2048, 0.0152], ["Nd", 0.6478, 0.8872, 0.3928], ["O", 0.8459, 0.0566, 0.6754], ["O", 0.2184, 0.2096, 0.0037], ["O", 0.5873, 0.919, 0.2093], ["O", 0.701, 0.7311, 0.2765], ["Sr", 0.7394, 0.8383, 0.1299], ["O", 0.9394, 0.2872, 0.1459], ["Sr", 0.6161, 0.6647, 0.6297], ["O", 0.0394, 0.3209, 0.5941], ["Nd", 0.8787, 0.426, 0.5435], ["O", 0.3737, 0.2453, 0.7683], ["Sr", 0.5577, 0.8441, 0.8851], ["O", 0.6667, 0.1711, 0.1813], ["Sr", 0.8923, 0.3907, 0.9747], ["Sr", 0.603, 0.4514, 0.4378], ["O", 0.1776, 0.2118, 0.249], ["O", 0.3204, 0.7234, 0.3131], ["Sr", 0.0814, 0.1265, 0.9001], ["O", 0.9402, 0.0999, 0.4316], ["O", 0.867, 0.7772, 0.9759], ["Sr", 0.4653, 0.7728, 0.1904], ["O", 0.92, 0.5576, 0.8372], ["Sr", 0.0146, 0.5431, 0.3121], ["Sr", 0.2412, 0.9943, 0.4134], ["Sr", 0.2758, 0.831, 0.9588], ["O", 0.8824, 0.96, 0.1918], ["O", 0.3218, 0.6968, 0.0819], ["Sr", 0.5828, 0.2029, 0.3541], ["O", 0.1662, 0.0676, 0.741], ["O", 0.1513, 0.5796, 0.1956], ["Sr", 0.0198, 0.088, 0.6119], ["Nd", 0.8362, 0.1364, 0.116], ["Nd", 0.7581, 0.6446, 0.909], ["Sr", 0.8215, 0.1513, 0.8354], ["O", 0.8247, 0.8554, 0.4716], ["Nd", 0.6755, 0.574, 0.181], ["O", 0.4578, 0.565, 0.6048], ["O", 0.2888, 0.4349, 0.1015], ["Nd", 0.8129, 0.3505, 0.2784], ["O", 0.7591, 0.2457, 0.9859], ["O", 0.913, 0.0525, 0.9719], ["O", 0.0965, 0.752, 0.0404], ["O", 0.2382, 0.7247, 0.5942], ["O", 0.5218, 0.4398, 0.9479], ["Sr", 0.3875, 0.703, 0.4862], ["Sr", 0.3585, 0.1092, 0.8938], ["Sr", 0.4297, 0.3807, 0.6461], ["O", 0.4929, 0.5862, 0.1838], ["O", 0.4667, 0.3206, 0.4631], ["O", 0.5514, 0.7866, 0.5013], ["O", 0.9632, 0.266, 0.8345], ["O", 0.3135, 0.5345, 0.8952], ["Nd", 0.3233, 0.2605, 0.36], ["Sr", 0.8233, 0.6723, 0.4091], ["Nd", 0.1367, 0.3272, 0.1157], ["Sr", 0.354, 0.3509, 0.9338], ["O", 0.2442, 0.4392, 0.6822], ["O", 0.6406, 0.0549, 0.4413], ["O", 0.741, 0.3152, 0.4508], ["Sr", 0.059, 0.7403, 0.5321], ["O", 0.0822, 0.4337, 0.9742], ["O", 0.6203, 0.7214, 0.0198], ["O", 0.1812, 0.7224, 0.8285], ["O", 0.9523, 0.3812, 0.3864], ["O", 0.7362, 0.5504, 0.5333], ["Nd", 0.1636, 0.7626, 0.2236], ["Nd", 0.0053, 0.715, 0.8536], ["Nd", 0.3124, 0.62, 0.7369], ["Sr", 0.2345, 0.0694, 0.145], ["O", 0.099, 0.9342, 0.515], ["O", 0.9889, 0.5648, 0.5098], ["O", 0.3998, 0.1113, 0.2694], ["O", 0.1524, 0.9752, 0.999], ["O", 0.8293, 0.528, 0.2758], ["O", 0.993, 0.8116, 0.706], ["Nd", 0.9937, 0.9057, 0.0514], ["Nd", 0.5142, 0.0648, 0.1319], ["O", 0.7428, 0.501, 0.027], ["Nd", 0.6128, 0.3265, 0.0525], ["Sr", 0.0578, 0.4137, 0.7816], ["Sr", 0.8213, 0.873, 0.6652], ["Sr", 0.2251, 0.2282, 0.6612], ["Sr", 0.1718, 0.8822, 0.6949], ["Sr", 0.1529, 0.4639, 0.5264], ["O", 0.6367, 0.3993, 0.2479], ["O", 0.1393, 0.9445, 0.262]]}, "structure_after_r2scan": {"lattice_angstrom": [[12.379, -0.144, 0.189], [-0.144, 12.981, -0.142], [0.189, -0.142, 12.625]], "sites_fractional": [["Nd", 0.9671, 0.9349, 0.3491], ["Nd", 0.4583, 0.5871, 0.9834], ["Nd", 0.3188, 0.5512, 0.2388], ["Sr", 0.7906, 0.123, 0.5201], ["Sr", 0.0495, 0.2535, 0.4178], ["O", 0.23, 0.2229, 0.4937], ["O", 0.0233, 0.7659, 0.3224], ["Nd", 0.1622, 0.584, 0.0218], ["O", 0.4568, 0.9452, 0.987], ["O", 0.3092, 0.4644, 0.3949], ["O", 0.7223, 0.743, 0.7853], ["O", 0.4645, 0.6877, 0.8276], ["O", 0.4378, 0.1832, 0.0345], ["Nd", 0.6466, 0.8769, 0.4013], ["O", 0.8314, 0.0384, 0.6774], ["O", 0.1824, 0.2307, 0.0214], ["O", 0.5898, 0.9169, 0.2271], ["O", 0.6969, 0.7207, 0.2736], ["Sr", 0.7498, 0.8343, 0.1381], ["O", 0.9177, 0.2675, 0.1335], ["Sr", 0.6035, 0.6331, 0.6719], ["O", 0.0169, 0.3686, 0.5831], ["Nd", 0.8742, 0.4398, 0.5048], ["O", 0.3369, 0.2474, 0.7796], ["Sr", 0.5773, 0.8211, 0.8895], ["O", 0.6496, 0.1506, 0.1748], ["Sr", 0.8803, 0.3709, 0.9754], ["Sr", 0.6047, 0.4349, 0.4324], ["O", 0.1769, 0.2273, 0.2696], ["O", 0.3334, 0.7292, 0.3138], ["Sr", 0.087, 0.1306, 0.8969], ["O", 0.9706, 0.0882, 0.4475], ["O", 0.8887, 0.7961, 0.9866], ["Sr", 0.4847, 0.7612, 0.188], ["O", 0.9663, 0.6055, 0.8416], ["Sr", 0.9697, 0.5844, 0.2838], ["Sr", 0.2235, 0.0489, 0.3881], ["Sr", 0.2898, 0.8336, 0.9625], ["O", 0.8813, 0.9701, 0.1927], ["O", 0.3292, 0.694, 0.0819], ["Sr", 0.5767, 0.1683, 0.3641], ["O", 0.1748, 0.0554, 0.7306], ["O", 0.142, 0.6018, 0.2056], ["Sr", 0.0212, 0.0182, 0.6201], ["Nd", 0.8224, 0.122, 0.1031], ["Nd", 0.7974, 0.6553, 0.9251], ["Sr", 0.8301, 0.1458, 0.8276], ["O", 0.8244, 0.8604, 0.4596], ["Nd", 0.6723, 0.5614, 0.18], ["O", 0.4436, 0.545, 0.6183], ["O", 0.262, 0.4408, 0.1132], ["Nd", 0.8064, 0.3447, 0.2656], ["O", 0.7388, 0.2291, 0.9753], ["O", 0.922, 0.0494, 0.9668], ["O", 0.1141, 0.7707, 0.0387], ["O", 0.2329, 0.6825, 0.5793], ["O", 0.5124, 0.4234, 0.9662], ["Sr", 0.3998, 0.6651, 0.4793], ["Sr", 0.3534, 0.0964, 0.8801], ["Sr", 0.4017, 0.364, 0.638], ["O", 0.4921, 0.5766, 0.1788], ["O", 0.4813, 0.298, 0.4656], ["O", 0.5871, 0.7468, 0.5129], ["O", 0.9782, 0.2664, 0.8198], ["O", 0.296, 0.5349, 0.9029], ["Nd", 0.331, 0.2887, 0.3624], ["Sr", 0.7714, 0.668, 0.4413], ["Nd", 0.1049, 0.3395, 0.1416], ["Sr", 0.3249, 0.3501, 0.9468], ["O", 0.2229, 0.4472, 0.6869], ["O", 0.637, 0.0358, 0.464], ["O", 0.7582, 0.2916, 0.4297], ["Sr", 0.0613, 0.7471, 0.5136], ["O", 0.0548, 0.4426, 0.0002], ["O", 0.6306, 0.7085, 0.0278], ["O", 0.2106, 0.7589, 0.8077], ["O", 0.9764, 0.3978, 0.3269], ["O", 0.7191, 0.5224, 0.5613], ["Nd", 0.1815, 0.7763, 0.225], ["Nd", 0.0305, 0.7647, 0.846], ["Nd", 0.3094, 0.6099, 0.7385], ["Sr", 0.2445, 0.1079, 0.1352], ["O", 0.135, 0.9227, 0.4918], ["O", 0.9663, 0.5889, 0.478], ["O", 0.395, 0.1125, 0.2802], ["O", 0.1819, 0.9935, 0.9861], ["O", 0.7785, 0.5122, 0.3271], ["O", 0.0047, 0.839, 0.6853], ["Nd", 0.0219, 0.9249, 0.0654], ["Nd", 0.5045, 0.0455, 0.1386], ["O", 0.788, 0.5208, 0.0439], ["Nd", 0.5855, 0.2956, 0.0579], ["Sr", 0.0475, 0.4395, 0.7805], ["Sr", 0.8083, 0.859, 0.6589], ["Sr", 0.1766, 0.2406, 0.6767], ["Sr", 0.2181, 0.8777, 0.6624], ["Sr", 0.1573, 0.4987, 0.5203], ["O", 0.6298, 0.3815, 0.219], ["O", 0.13, 0.9568, 0.2284]]}, "run_times": ["r²SCAN and HSE06 on the channel's crystal in our DFT code (8 atoms): 8 s on 16 vCPUs (Intel Xeon).", "melt, quench and vibrations of the glass with PET-MAD, 6 runs (99 atoms): 884 to 2,202 s each on 4 vCPUs (AMD EPYC, Intel Xeon).", "r²SCAN relaxation of the glass in our DFT code, 6 runs (99 atoms): 214 to 809 s each on 16 vCPUs (Intel Xeon).", "levels of the glass in our DFT code, once with HSE06 and twice with dielectric-dependent PBE0, 6 runs (99 atoms): 488 to 897 s each on 16 vCPUs (Intel Xeon).", "melt and quench of the insulator on the channel with PET-MAD, 10 runs (268 atoms): 510 to 2,412 s each on 16 vCPUs (AMD EPYC, Intel Xeon).", "r²SCAN relaxation of the stack in our DFT code, 10 runs (364 atoms): 278 to 794 s each on 16 vCPUs (Intel Xeon)."]}